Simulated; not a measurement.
{"material": "amorphous Ti₆₅Pb₁₉Nb₁₆ oxide", "nominal_atomic_percent": {"Nb": 5.54, "O": 65.4, "Pb": 6.57, "Ti": 22.49}, "how_its_cells_were_made": "The learned potential PET-MAD-S 1.6 cooled 6 melts of about 100 atoms (starting temperature 2900 to 3800 K) at 65 to 83 K/ps, with its pressure corrected to DFT's, to 45% of their starting temperature, and then to 300 K in a few ps. VASP, in r²SCAN+rVV10 without spin, then relaxed each glass's atoms and volume at 0 K. Springs kept the hot anions from pairing. So fast a quench leaves more disorder than a real glass has, and the composition may really crystallise or unmix.", "cell": "Number 2 of 6. One cell's values scatter about the glass's.", "atoms_in_the_cell": {"Nb": 6, "O": 68, "Pb": 7, "Ti": 23}, "structure": {"method": "A learned potential's quench, last relaxed in r²SCAN+rVV10 by our DFT code.", "cubic_cell_side_angstrom": 11.037, "positions_angstrom": {"Nb": [[3.25, 7.63, 1.4], [5.12, 10.68, 7.84], [8.22, 2.85, 10.63], [7.64, 7.09, 9.65], [9.75, 0.15, 6.73], [10.66, 8.26, 5.72]], "O": [[8.53, 0.03, 5.14], [4.87, 4.6, 0.49], [8.13, 0.32, 0.07], [0.46, 6.31, 4.55], [4.24, 9.44, 2.0], [2.54, 0.5, 6.29], [9.25, 6.28, 9.03], [9.91, 5.07, 2.17], [2.38, 3.28, 7.39], [5.14, 4.07, 3.18], [10.85, 7.64, 2.11], [1.54, 1.96, 9.65], [0.28, 0.42, 2.07], [6.73, 8.14, 6.09], [4.07, 1.26, 8.32], [9.41, 9.85, 1.85], [5.69, 5.17, 5.93], [9.55, 4.0, 4.87], [3.7, 9.92, 4.69], [8.8, 2.02, 6.65], [0.44, 9.6, 4.02], [4.08, 2.83, 5.34], [7.03, 2.78, 1.24], [5.21, 0.54, 6.03], [7.96, 4.63, 10.58], [6.04, 6.62, 10.54], [2.84, 5.45, 6.08], [0.53, 4.96, 8.25], [6.44, 9.11, 3.75], [0.07, 11.0, 10.54], [3.57, 7.8, 10.49], [2.87, 3.02, 1.51], [0.29, 1.2, 7.69], [9.57, 1.87, 3.05], [9.15, 8.12, 4.49], [2.96, 5.2, 3.66], [2.17, 0.7, 3.83], [1.76, 8.26, 5.74], [2.47, 9.8, 9.01], [4.84, 7.05, 2.18], [10.52, 7.01, 6.98], [9.29, 0.23, 8.62], [7.7, 8.94, 9.53], [10.78, 1.28, 5.2], [6.83, 6.48, 8.04], [7.14, 2.53, 4.41], [5.4, 3.95, 8.91], [9.68, 2.98, 9.22], [7.45, 0.49, 2.48], [7.07, 1.95, 9.4], [4.35, 7.26, 5.01], [0.33, 10.02, 6.48], [2.54, 5.89, 1.21], [2.94, 4.78, 9.64], [8.44, 7.19, 0.54], [10.91, 8.53, 9.49], [4.79, 1.18, 3.14], [1.83, 7.09, 8.32], [4.6, 8.87, 7.56], [2.55, 7.86, 3.21], [1.61, 9.17, 0.94], [6.94, 10.83, 7.59], [9.87, 2.09, 0.4], [9.14, 9.28, 6.68], [4.24, 6.42, 8.15], [0.2, 6.19, 10.73], [0.82, 3.38, 3.46], [5.63, 10.69, 9.7]], "Pb": [[3.04, 0.4, 1.64], [9.43, 4.46, 7.47], [6.2, 2.77, 6.93], [6.97, 9.43, 1.46], [6.74, 5.42, 1.61], [4.88, 2.19, 10.33], [1.21, 3.97, 0.01]], "Ti": [[0.44, 1.59, 3.57], [3.28, 8.1, 8.74], [10.04, 6.51, 1.04], [1.08, 9.61, 10.21], [4.31, 4.56, 4.82], [5.57, 6.88, 6.7], [3.68, 4.5, 1.98], [0.11, 9.43, 2.25], [10.75, 4.78, 3.77], [3.94, 1.04, 4.86], [8.89, 2.2, 4.83], [4.76, 5.36, 9.74], [2.33, 5.12, 7.88], [2.19, 1.64, 7.88], [9.34, 0.68, 1.6], [10.76, 1.45, 9.45], [7.86, 9.21, 5.16], [1.88, 10.14, 5.22], [2.36, 6.74, 4.74], [4.65, 8.64, 3.73], [6.46, 1.93, 2.82], [7.57, 10.82, 9.45], [0.02, 6.78, 8.96]]}}, "density": {"method": "The volume that VASP's r²SCAN+rVV10 gave after the learned potential's quench.", "known_error": "It was 4% from the measured density (root mean square) in 45 oxide glasses and dense films.", "g_per_cm3": 5.18}, "thermal_conductivity": {"method": "Calculated by the harmonic theory of Allen and Feldman, in r²SCAN+rVV10 without spin, by our plane-wave PAW DFT code. That relaxed the cell's atoms again at its volume, to 0.003 eV/Å, and found its force constants by perturbation theory, at 500 eV and Γ. They were interpolated to 4×4×4 wavevectors, with the long-ranged forces of the Born charges. A mode's diffusivity sums its couplings to the others by the heat flux, and we gave that sum's delta function a Gaussian's standard deviation of 1.1 meV, which is four spacings of the lower half of the modes. The modes have Bose–Einstein statistics, and the structure is frozen at every temperature. Anharmonicity, the long free paths of sound waves, any electrons' heat and a film's interfaces are left out.", "known_error": "It usually reads low, and it failed its check on films. For about 55 bulk oxide glasses at room temperature, it gave a median 0.8 of the measured value, and 0.65 to 1.1 for eight in ten. About a quarter of those were measured as diffusivities, which we multiplied by our own heat capacities. For 19 oxide and nitride films the median was 0.8 too, but that range was 0.5 to 1.6, and it predicted the changes between one laboratory's films no better than assuming none. In–Zn and In–Ga–Zn oxides read 0.45 to 0.75, and no oxide of Hf or Zr could be checked. Other temperatures are nearly unchecked, and the cold values can be much lower still, as Si₃N₄'s was at 100 K.", "at_300_k_w_per_m_k": 0.831, "along_x_y_and_z_at_300_k_w_per_m_k": [0.826, 0.825, 0.843], "by_temperature_w_per_m_k": {"100 K": 0.393, "150 K": 0.56, "200 K": 0.681, "250 K": 0.768, "300 K": 0.831, "400 K": 0.911, "500 K": 0.956, "600 K": 0.983}}, "dielectric_response": {"method": "Perturbation theory in r²SCAN+rVV10 by our DFT code, on a shifted 2×2×2 mesh, with the ions' part from the harmonic modes at Γ. One soft mode can dominate that part in a cell.", "known_error": "These weren't themselves checked against measurements. In 356 oxide cells both constants were a median 2% above those of a method in VASP, whose static constant erred by about 25% against measured oxides. That one was 1.6 to 1.8 times too high for five of nine films with much La or Zr, and only 0.4 to 0.6 of the four highest measured constants, those of Nb₂O₅, SrTa₂O₆, LaLuO₃ and a bismuth borate.", "electronic_dielectric_constant": 5.33, "static_dielectric_constant": 31.8, "mean_born_charges_e": {"Nb": 6.09, "O": -2.66, "Pb": 3.47, "Ti": 5.23}}, "run_times": ["r²SCAN+rVV10 relaxation, perturbation theory with a field and Allen–Feldman sums in our DFT code (104 atoms): 665 s on 16 vCPUs (AMD EPYC)."]}